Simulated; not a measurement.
{"formula": "Mg2RhGa6", "space_group": "P-3m1", "property": "plasma frequency and Fermi velocity", "method": {"name": "r²SCAN", "program": "The DFT code and BoltzTraP2 26.3.1", "known_error": "In our tests on 28 metals, its plasma frequencies missed the measured ones by 13% in the median and were mostly too high, most of all in the magnets Fe and FeSn, at 1.7 and 2.6 times the measured."}, "notes": ["BoltzTraP2 interpolated the bands from 1124 irreducible k-points. The sums over the Fermi surface are at 300 K, without spin–orbit coupling. The plasma frequency is Drude's, unscreened. All electrons are taken to have one mean free path λ, which isn't calculated. Correlations that make electrons heavier are left out."], "structure": {"cell": {"a": 5.333, "c": 6.257}, "sites": [["Mg", "2d", "1/3", "2/3", 0.0779], ["Rh", "1a", 0, 0, 0], ["Ga", "6i", 0.1692, 0.8308, 0.6722]], "relaxed_in": "r²SCAN", "starting_structure": "a calculated one from the Alexandria database"}, "values": {"plasma_frequency_eV": 5.31, "rms_fermi_velocity_1e5_m_per_s": 7.47, "resistivity_times_mean_free_path_1e-16_ohm_m2": 14.3, "lowest_plasma_frequency_eV": 4.88, "highest_plasma_frequency_eV": 5.52, "resistivity_times_mean_free_path_along_best_axis_1e-16_ohm_m2": 13.7, "resistivity_times_mean_free_path_along_worst_axis_1e-16_ohm_m2": 15.4}, "ground_state": {"method": "r²SCAN", "program": "dft", "energy_above_hull_meV_per_atom": 61, "magnetic_order": "none"}, "notes_on_the_results": {"notes": ["The plasma frequency is 5.52 eV in the ab plane and 4.88 along c, with a root mean square of 5.31. On their own k-mesh, these sums have 0.33 states per eV and atom at the Fermi level.", "The resistivity times λ is 13.7 × 10⁻¹⁶ Ω m² in the ab plane and 15.4 along c, with a harmonic mean of 14.3."]}, "run_times": {"this_property": ["r²SCAN single point with band energies (9 atoms, 448 k-points, bands at 62 k-points): 10 s on 4 vCPUs (AMD EPYC).", "r²SCAN single point with band energies, 6 runs (9 atoms, 448 k-points): from 7 s (bands at 165 k-points) to 23 s (bands at 1,124 k-points) on 16 vCPUs (AMD EPYC), summing to 74 s.", "BoltzTraP2, band interpolation and Boltzmann transport, 4 runs (9 atoms, 4 bands): from 11 s (62 irreducible k-points) to 20 s (1,124 irreducible k-points) on 4 vCPUs (Intel Xeon), summing to 55 s.", "Together these used 24 vCPU-minutes."]}}